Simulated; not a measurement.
{"formula": "NiRh4", "space_group": "Immm", "property": "plasma frequency and Fermi velocity", "method": {"name": "r²SCAN", "program": "The DFT code and BoltzTraP2 26.3.1", "known_error": "In our tests on 28 metals, its plasma frequencies missed the measured ones by 13% in the median and were mostly too high, most of all in the magnets Fe and FeSn, at 1.7 and 2.6 times the measured."}, "notes": ["BoltzTraP2 interpolated the bands from 3591 irreducible k-points. The sums over the Fermi surface are at 300 K, without spin–orbit coupling. The plasma frequency is Drude's, unscreened. All electrons are taken to have one mean free path λ, which isn't calculated. Correlations that make electrons heavier are left out.", "These are the figures of the magnetic order that is given, and can change much with that order.", "The remaining notes are on the crystal's structure and ground state.", "Another structure of this formula, one from Alexandria in space group I4/m, lies 5 meV per atom below the crystal.", "r²SCAN can give a metal moments that are too large, or that the real one lacks, and can choose the wrong order."], "values": {"plasma_frequency_eV": 6.36, "rms_fermi_velocity_1e5_m_per_s": 3.88, "resistivity_times_mean_free_path_1e-16_ohm_m2": 5.33, "lowest_plasma_frequency_eV": 5.71, "highest_plasma_frequency_eV": 7.14, "resistivity_times_mean_free_path_along_best_axis_1e-16_ohm_m2": 4.34, "resistivity_times_mean_free_path_along_worst_axis_1e-16_ohm_m2": 6.3, "spin_polarisation_of_current_percent": -30}, "structure": {"cell": {"a": 2.67, "b": 3.741, "c": 13.24}, "sites": [["Ni", "2a", 0, 0, 0], ["Rh", "4i", 0, 0, 0.1977], ["Rh", "4i", 0, 0, 0.4032]], "relaxed_in": "r²SCAN", "starting_structure": "a calculated one from the Alexandria database"}, "ground_state": {"method": "r²SCAN", "program": "dft", "energy_above_hull_meV_per_atom": 30, "magnetic_order": "ferromagnetic"}, "notes_on_the_results": {"notes": ["The plasma frequency is 7.14 eV along a, 6.15 along c and 5.71 along b, with a root mean square of 6.36.", "The resistivity times λ is 4.34 × 10⁻¹⁶ Ω m² along a, 5.76 along c and 6.30 along b, with a harmonic mean of 5.33.", "The mean plasma frequency is 3.76 eV for the majority spin and 5.13 eV for the minority spin, which add in squares. In these sums the two spins have 0.68 and 0.68 states per eV and atom, with root-mean-square velocities of 3.25 and 4.43 × 10⁵ m/s. With one relaxation time, the current's spin polarisation is 30%, in favour of the minority spin."]}, "run_times": {"this_property": ["r²SCAN single point with band energies, 13 runs (5 atoms, 1,280 k-points, spin-polarised): from 16 s (bands at 598 k-points) to 39 s (bands at 599 k-points) on 16 vCPUs (Intel Xeon), summing to 5.4 min.", "BoltzTraP2, band interpolation and Boltzmann transport, 3 runs (5 atoms): from 22 s (19 bands, 197 irreducible k-points) to 44 s (20 bands, 1,296 irreducible k-points) on 4 vCPUs (AMD EPYC), summing to 97 s.", "BoltzTraP2, band interpolation and Boltzmann transport (5 atoms, 21 bands, 3,591 irreducible k-points): 65 s on 32 vCPUs (AMD EPYC).", "Together these used 2.1 vCPU-hours."]}}